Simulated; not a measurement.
{"formula": "LaRh6In5", "space_group": "Cmmm", "property": "orbital make-up of the electronic states", "method": {"name": "r²SCAN, with Löwdin's projections of the states", "program": "our DFT code", "known_error": "In our tests on 61 crystals, our DFT code and VASP agreed within 0.05 eV on a centre and 1 point on a share nine times in ten, but another choice of orbitals often changes a share by 10 to 60% of itself, and typically moves a centre by 0.1 eV, or by 0.3 for an early metal's d and 0.7 for a metal's p."}, "notes": ["Our DFT code projects the states on free atoms' orbitals, made orthogonal by Löwdin's method, and our own script averages over energy, so counts and shares are approximate.", "A shell's centre is the mean energy of the middle 80% of its filled states, over all its element's atoms, and its marks are the means around their 10% and 90% points. Its count includes its share of the bonds, so a formally empty shell has one too.", "Energies are from the Fermi level, and states are counted down to −12 eV, or −17 for La 5d, In 5s and In 5p. A shell may have gaps between its marks, so its centre is a mean and needn't be a level. Weight in a distant band can pull a mark far out, and the centre too.", "Densities of states are of both spins, and are converged to about 5%, except beside narrow peaks and in dips. Those at the Fermi level are averaged over about 0.1 eV, so beside a steep edge they take in its tail.", "The rest of the states lies in shells that aren't named, such as most elements' outer s, or in no orbital, as between the atoms. Most metals' empty p shells aren't projected on, so their neighbours' counts and shares take in part of that weight.", "The d shell of La is wide enough to take in part of the neighbours' states, so its weight in the filled states and at the Fermi level can be too high.", "The f shell of La is empty in the free atom, so its count is mixed in from other states, and its weight in the filled states and at the Fermi level depends much on the projection.", "These states are calculated without spin–orbit coupling, which would split In 5p."], "values": {"filled_shells": {"La 5d": {"electrons_per_atom": 2.3, "centre_eV": -3.18, "lower_mark_eV": -6.2, "upper_mark_eV": -1.1}, "La 4f": {"electrons_per_atom": 0.3, "centre_eV": -2.28, "lower_mark_eV": -3.7, "upper_mark_eV": -1.2}, "Rh 4d": {"electrons_per_atom": 8.5, "centre_eV": -2.39, "lower_mark_eV": -4.1, "upper_mark_eV": -1.2}, "In 5s": {"electrons_per_atom": 1.0, "centre_eV": -6.68, "lower_mark_eV": -8.7, "upper_mark_eV": -3.4}, "In 5p": {"electrons_per_atom": 2.0, "centre_eV": -3.83, "lower_mark_eV": -7.5, "upper_mark_eV": -1.2}}, "states_at_the_fermi_level_per_eV_per_atom": 0.33, "mean_states_per_eV_per_atom_in_ranges_from_the_fermi_level": {"−1.5 to 0 eV": 0.66, "−0.3 to 0 eV": 0.32, "0 to 0.3 eV": 0.4, "0 to 1.5 eV": 0.44}, "shares_at_the_fermi_level_percent": {"Rh 4d": 59, "In 5p": 23, "La 5d": 6, "In 5s": 4, "La 4f": 1, "the rest": 7}, "states_at_the_fermi_level_per_eV_per_atom_of_its_element": {"La 5d": 0.25, "La 4f": 0.024, "Rh 4d": 0.38, "In 5s": 0.028, "In 5p": 0.18}}, "structure": {"cell": {"a": 4.535, "b": 13.657, "c": 6.77}, "sites": [["La", "2a", 0, 0, 0], ["Rh", "4l", 0, 0.5, 0.269], ["Rh", "8n", 0, 0.1713, 0.2606], ["In", "2d", 0, 0, 0.5], ["In", "4i", 0, 0.3289, 0], ["In", "4j", 0, 0.334, 0.5]], "relaxed_in": "r²SCAN", "starting_structure": "a calculated one from the Alexandria database"}, "ground_state": {"method": "r²SCAN", "program": "our DFT code", "energy_above_hull_meV_per_atom": 40, "magnetic_order": "none"}, "notes_on_the_results": {"notes": ["Within 1.5 eV of the Fermi level the density of states, per eV and atom and averaged over about 0.1 eV, is highest (2.09) at the lower end of that range. Within 1.5 eV of the Fermi level it is lowest (0.28) at −0.40 eV."]}, "run_times": {"this_property": ["Our DFT code, r²SCAN single point with density of states (12 atoms, 384 k-points, 2,250-point k-mesh for the density of states): 58 s on 16 vCPUs (AMD EPYC)."]}}